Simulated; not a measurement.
{"formula": "CuFeSe2", "space_group": "P-42m", "property": "effective masses", "method": {"name": "r²SCAN without spin–orbit coupling or phonons, as the bare bands' conductivity masses, averaged over each edge's carriers at 300 K", "program": "The DFT code and BoltzTraP2 26.3.1", "known_error": "We have no test on magnets or on bands as narrow as its electrons', whose masses depend strongly on the functional, and whose real carriers often hop as small polarons."}, "notes": ["A carrier's mass is the harmonic mean over directions.", "The distance to the next band is the least at one k-point, among the states within 0.1 eV of the edge.", "The moments are held in their order, which a real crystal may have lost at 300 K. Another order, even of nearly the same energy, can halve or double a heavy mass.", "The remaining notes are on the crystal's structure and ground state.", "A real form can lie above another if it is made at high pressure or temperature. DFT can also misrank two forms, as r²SCAN puts rutile above anatase, and hcp Co above bcc.", "r²SCAN's large moments can open a gap in a chalcogenide or pnictide of Fe, Co or Ni that is really a metal, as FeSe is, though a real gap may also be over twice as wide.", "r²SCAN can choose the wrong magnetic order, or give one to a crystal that really has none."], "caution": "Some of these results are doubtful; see the notes after them.", "values": {"electron_mass_mₑ": 3.1, "electron_masses_by_direction_mₑ": {"in the ab plane": 2.4, "along c": 8.1}, "electron_density_of_states_mass_mₑ": 2.9, "effective_density_of_conduction_states_at_300_K_per_cm3": 1.3e+20, "distance_to_the_next_conduction_band_of_its_spin_eV": 0.0, "hole_mass_mₑ": 0.69, "hole_masses_by_direction_mₑ": {"in the ab plane": 0.75, "along c": 0.61}, "hole_density_of_states_mass_mₑ": 0.63, "effective_density_of_valence_states_at_300_K_per_cm3": 1.3e+19, "distance_to_the_next_valence_band_of_its_spin_eV": 0.11}, "structure": {"cell": {"a": 5.53, "c": 5.45}, "sites": [["Cu", "1a", 0, 0, 0], ["Cu", "1c", 0, 0, 0.5], ["Fe", "2e", 0.5, 0, 0], ["Se", "4n", 0.2599, 0.2599, 0.2549]], "relaxed_in": "r²SCAN", "starting_structure": "a measured one from the Crystallography Open Database"}, "ground_state": {"method": "r²SCAN", "program": "dft", "energy_above_hull_meV_per_atom": 25, "magnetic_order": "antiferromagnetic"}, "notes_on_the_results": {"notes": ["The gap of these bands, 0.45 eV, is well under HSE06's, 1.33, but HSE06 can overstate the gaps of such compounds, so either may be the nearer.", "The real crystal may be a metal, without these band edges.", "The magnetic cell is twice as large as the crystal's primitive cell. That folds the bands, so the next band can be the same one, brought from another wavevector.", "The remaining notes are on the crystal's structure and ground state.", "The crystal's relaxation began in space group P-42c with 16 atoms in the primitive cell, and ended within 0.03 Å of the higher symmetry of space group P-42m.", "The crystal lies 25 meV per atom above another structure of this formula, one from our own calculations in space group P-42m too but with its atoms arranged differently."]}, "run_times": {"this_property": ["r²SCAN single point with band energies, 5 runs (16 atoms, 128 k-points, spin-polarised): from 43 s (bands at 42 k-points) to 2.7 min (bands at 320 k-points) on 16 vCPUs (AMD EPYC), summing to 9.9 min.", "BoltzTraP2, band interpolation and Boltzmann transport (16 atoms, 22 bands, 415 irreducible k-points): 7 s on 4 vCPUs (AMD EPYC).", "Together these used 2.7 vCPU-hours."]}}